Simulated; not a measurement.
{"formula": "Sr2AgHfS5", "space_group": "Cmc2_1", "property": "electric field gradients and quadrupole couplings", "method": {"name": "r²SCAN", "program": "dft", "known_error": "In our tests on 74 crystals, 83 quadrupole couplings of various elements lay typically 10% from the measured ones, and within 25% four times in five, though small ones can be far off."}, "notes": ["The gradients are for atoms at rest. Vzz is the tensor's principal value of largest size. A coupling is the size of eQVzz/h, for the isotope's tabulated quadrupole moment Q (Stone, IAEA, INDC(NDS)-0833, 2021). A site's number counts its element's sites in the structure's order.", "Spin–orbit coupling is left out, which can move the gradients at and beside Hf. In our tests it moved some heavy elements' by next to nothing, and Bi's in Bi₂Se₃ by over half."], "caution": "Some of these results are doubtful; see the notes after them.", "structure": {"cell": {"a": 3.843, "b": 17.55, "c": 12.339}, "sites": [["Ag", "4a", 0, 0.0357, 0], ["Sr", "4a", 0, 0.3719, 0.141], ["Sr", "4a", 0, 0.3873, 0.7619], ["Hf", "4a", 0, 0.2875, 0.439], ["S", "4a", 0, 0.0038, 0.6842], ["S", "4a", 0, 0.1462, 0.4467], ["S", "4a", 0, 0.2003, 0.0789], ["S", "4a", 0, 0.2152, 0.7982], ["S", "4a", 0, 0.4337, 0.3935]], "relaxed_in": "r²SCAN", "starting_structure": "a calculated one from the Alexandria database"}, "values": {"sites": {"Ag": {"Vzz_1e21_V_per_m2": -8.28, "asymmetry": 0.31}, "Sr1": {"Vzz_1e21_V_per_m2": -3.11, "asymmetry": 0.62, "isotope": "87Sr", "quadrupole_coupling_size_MHz": 23.0, "highest_NQR_line_MHz": 3.71}, "Sr2": {"Vzz_1e21_V_per_m2": -5.42, "asymmetry": 0.73, "isotope": "87Sr", "quadrupole_coupling_size_MHz": 40.0, "highest_NQR_line_MHz": 6.37}, "Hf": {"Vzz_1e21_V_per_m2": -10.1, "asymmetry": 0.57, "isotope": "177Hf", "quadrupole_coupling_size_MHz": 819, "highest_NQR_line_MHz": 170}, "S1": {"Vzz_1e21_V_per_m2": 5.31, "asymmetry": 0.7, "Vzz_axis": "towards a neighbouring Ag", "isotope": "33S", "quadrupole_coupling_size_MHz": 8.91, "highest_NQR_line_MHz": 4.8}, "S2": {"Vzz_1e21_V_per_m2": -1.57, "asymmetry": 0.72, "Vzz_axis": "along a", "isotope": "33S", "quadrupole_coupling_size_MHz": 2.63, "highest_NQR_line_MHz": 1.43}, "S3": {"Vzz_1e21_V_per_m2": 2.66, "asymmetry": 0.86, "Vzz_axis": "along a", "isotope": "33S", "quadrupole_coupling_size_MHz": 4.47, "highest_NQR_line_MHz": 2.49}, "S4": {"Vzz_1e21_V_per_m2": -3.63, "asymmetry": 0.77, "Vzz_axis": "along b", "isotope": "33S", "quadrupole_coupling_size_MHz": 6.09, "highest_NQR_line_MHz": 3.33}, "S5": {"Vzz_1e21_V_per_m2": 9.59, "asymmetry": 0.91, "Vzz_axis": "along a", "isotope": "33S", "quadrupole_coupling_size_MHz": 16.1, "highest_NQR_line_MHz": 9.09}}}, "ground_state": {"method": "r²SCAN", "program": "dft", "energy_above_hull_meV_per_atom": 87, "magnetic_order": "none"}, "notes_on_the_results": {"notes": ["By Löwdin's projections, S1's p orbital along the axis of Vzz holds 1.54 electrons, and the two across it 1.62 each on average; S4's p orbital along the axis of Vzz holds 1.63 electrons, and the two across it 1.55 each on average; S5's p orbital along the axis of Vzz holds 1.42 electrons, and the two across it 1.62 each on average. These counts move charge from anions to cations, so they compare only between sites with like neighbours, and to about 0.03 electron. In our tests an imbalance of under 0.2 electron followed the gradient poorly.", "At Ag, Sr1, Sr2 and Hf, a coarser mesh of k-points may change the gradient by up to a quarter, or by 0.04 × 10²¹ V/m² where it is small.", "Where the asymmetry is near 1, Vzz's sign and axis say little."]}, "run_times": {"this_property": ["r²SCAN single point with electric field gradients, 2 runs (18 atoms): 26 s (240 k-points) and 47 s (540 k-points) on 16 vCPUs (AMD EPYC).", "r²SCAN single point (18 atoms, 240 k-points): 43 s on 16 vCPUs (AMD EPYC).", "Together these used 31 vCPU-minutes."]}}